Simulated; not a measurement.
{"formula": "Rb2Al2O(AsO4)2", "space_group": "P-1", "property": "refractive index and optical absorption", "method": {"name": "r²SCAN by independent particles, moved to HSE06's gap, without excitons, local fields, phonons or spin–orbit coupling", "program": "dft", "known_error": "In our tests on 54 crystals with direct gaps over 1.2 eV, it missed the refractive index measured below the gap by 3% on average, while Abbe numbers were about a quarter too high, and absorption near the edge was often only half the measured."}, "notes": ["The remaining notes are on the crystal's structure and ground state.", "The gap in r²SCAN is typically 20 to 30% too narrow, by our tests."], "caution": "The crystal's structure or ground state is in some doubt; see the notes after the results.", "structure": {"cell": {"a": 4.954, "b": 7.191, "c": 7.826, "alpha": 96.04, "beta": 107.45, "gamma": 108.18}, "sites": [["Rb", "2i", 0.2059, 0.8093, 0.6567], ["Al", "2i", 0.174, 0.2344, 0.9774], ["As", "2i", 0.3761, 0.6558, 0.2365], ["O", "1a", 0, 0, 0], ["O", "2i", 0.0313, 0.6775, 0.2008], ["O", "2i", 0.3023, 0.4048, 0.1913], ["O", "2i", 0.3919, 0.2261, 0.5549], ["O", "2i", 0.496, 0.7564, 0.0722]], "relaxed_in": "r²SCAN", "starting_structure": "a calculated one from the Open Quantum Materials Database"}, "values": {"refractive_index_at_long_wavelengths": 1.58, "electronic_permittivity": 2.49, "refractive_index_at_589_nm": 1.59, "refractive_index_at_589_nm_by_polarisation": {"at 18° from a": 1.58, "at 41° from b": 1.59, "at 48° from c": 1.61}, "birefringence_at_long_wavelengths": 0.03, "birefringence_at_589_nm": 0.031, "abbe_number": 61, "onset_of_direct_absorption_at_1_per_μm_eV": 6.15, "onset_above_band_gap_eV": 0.34, "onset_of_direct_absorption_at_10_per_μm_eV": 7.17, "direct_absorption_at_589_nm_per_μm": 0, "efficiency_of_an_ideal_solar_cell_0.5_μm_thick_by_direct_absorption_percent": 0.0}, "ground_state": {"method": "r²SCAN", "program": "dft", "energy_above_hull_meV_per_atom": 21, "magnetic_order": "none"}, "notes_on_the_results": {"notes": ["Every transition is moved up by 1.15 eV, which makes the least direct gap 5.86 eV, as in HSE06. The band gap in HSE06 is 5.81 eV, and without phonons nothing is absorbed between the two.", "The transition across r²SCAN's least direct gap, at Γ, is weak: its Kane energy 2|p|²/m is 0.34 eV, as a mean over polarisations. The first transition at that point whose mean Kane energy is 1 eV or more lies 1.07 eV higher.", "Some polarisation reaches 1 per μm at 5.96 eV, and at 6.56 eV all of them do, a spread of 0.60 eV. The first polarisation lies at 13° from b and the last at 55° from b, 66° apart.", "Up to 13 eV, the mean ε₂, smoothed by 0.1 eV, has peaks of 1.6 at 7.9 eV, 2.1 at 10.8 eV and 2.7 at 12.7 eV.", "The onsets share the error of HSE06's gap. In our tests on crystals other than halides to which it gave 4 to 6 eV, HSE06 missed 14 measured band gaps by 0.4 eV on average, nearly always too narrow, and 28 edges of absorption by as much, either way.", "The remaining notes are on the crystal's structure and ground state.", "The crystal lies 21 meV per atom above another structure of this formula, one built by analogy with a form of Rb₂Cr₂As₂O₉, in space group Pnma."]}, "run_times": {"this_property": ["HSE06 single point with band energies (15 atoms, 24 k-points, bands at 5 k-points): 10 s on 16 vCPUs (AMD EPYC).", "r²SCAN single point with independent-particle optics (15 atoms, 72 k-points, 105 bands, k·p interpolation between the k-points): 94 s on 4 vCPUs (Intel Xeon).", "r²SCAN single point with independent-particle optics (15 atoms, 72 k-points, 1 k-point for the optics, 31 empty bands): 44 s on 4 vCPUs (Intel Xeon).", "Together these used 12 vCPU-minutes."]}}